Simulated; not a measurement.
{"formula": "NaAsSe2", "space_group": "Pbca", "property": "relaxed structure and ground state", "method": {"name": "PBE0", "program": "dft", "in_general": "The crystal is relaxed with density functional theory in a plane-wave PAW code, using PBE0, a hybrid functional with a quarter of exact exchange, with spin. DFT starts from a learned potential's guess (PET-MAD or PET-OMat) where that lies near the starting structure, and from the starting structure too where the guess goes far. A few collinear magnetic orders are tried wherever a moment survives, and the relaxation keeps the starting symmetry unless such an order lowers it. All this is at 0 K, for perfectly ordered crystals, without zero-point energy, spin–orbit coupling, a Hubbard U or long-range dispersion forces. Here r²SCAN relaxes each crystal first and searches its magnetic orders. PBE0 then relaxes it again on a coarser k-mesh, and its energy is corrected to the usual mesh by the change that r²SCAN shows between the two. In HSE06, where we tested it, that leaves an error of about 2 meV per atom in an insulator, and up to 20 in a metal. Where both functionals give a crystal no moments and a gap of over 0.15 eV, and r²SCAN shows that the coarser mesh displaces its structure, that is corrected in the same way.", "caveats": ["PBE0 is meant for wide gaps. In our tests, those that it put under 5 eV were 0.5 eV too wide on average, though ZnO's and AgCl's were a little too narrow."]}, "structure": {"cell": {"a": 5.864, "b": 24.8, "c": 12.09}, "sites": [["Na", "8c", 0.2395, 0.2521, 0.1254], ["Na", "8c", 0.241, 0.4978, 0.6256], ["As", "8c", 0.2161, 0.6071, 0.8535], ["As", "8c", 0.2653, 0.1431, 0.3535], ["Se", "8c", 0.1795, 0.1268, 0.1582], ["Se", "8c", 0.2407, 0.236, 0.3734], ["Se", "8c", 0.1979, 0.1233, 0.658], ["Se", "8c", 0.2409, 0.5142, 0.8736]], "relaxed_in": "PBE0", "starting_structure": "a measured one from the Crystallography Open Database", "before_relaxation": {"space_group": "Pbca", "cell": {"a": 5.83, "b": 24.27, "c": 11.82}, "sites": [["Na", "8c", 0.199, 0.2481, 0.1247], ["Na", "8c", 0.2401, 0.5007, 0.6266], ["As", "8c", 0.2122, 0.6122, 0.8565], ["As", "8c", 0.2252, 0.1385, 0.3559], ["Se", "8c", 0.1426, 0.1219, 0.1553], ["Se", "8c", 0.2031, 0.2331, 0.3734], ["Se", "8c", 0.2068, 0.1284, 0.6553], ["Se", "8c", 0.2405, 0.5182, 0.8761]]}}, "values": {"volume_Å3_per_atom": 27.47, "density_g_per_cm3": 3.87, "formation_energy_eV_per_atom": -0.614, "band_gap_eV": 2.49, "least_direct_gap_eV": 2.49, "magnetic_order": "none"}, "measured": ["Measured at an unlisted temperature: a = 5.830 Å, b = 24.270 Å and c = 11.820 Å (Eisenmann and Schäfer, Zeitschrift für anorganische und allgemeine Chemie 456, 87, 1979; COD 1527333). The relaxed volume is 5.1% larger. In the measured cell, the relaxed fractional coordinates put every atom within 0.27 Å of its measured place."], "notes_on_the_results": {"notes": ["Relaxed NaAsSe₂: space group Pbca, 64 atoms in the primitive cell, 27.47 Å³ per atom, 3.87 g/cm³", "Neighbours: Na1 and Na2 have 6 Se at 2.95 to 3.16 Å [NaSe₆ octahedron, angles 75 to 104°]. As1 and As2 have 3 Se at 2.32 to 2.47 Å [AsSe₃ trigonal pyramid]. Se1 and Se3 have 2 As at 2.45 to 2.47 Å (103° apart) and 2 Na at 3.12 to 3.16 Å. Se2 and Se4 have 1 As at 2.32 Å and 4 Na at 2.95 to 3.06 Å.", "Formation energy: −0.614 eV per atom, from bcc Na (space group Im-3m), grey As (space group R-3m) and trigonal Se (space group P3_121).", "Magnetism: no moments.", "r²SCAN had relaxed the crystal to 26.84 Å³ per atom.", "Band gap (PBE0): 2.49 eV, direct, at Γ. On this structure r²SCAN's gap is 1.40 eV, and direct. PBE0 is meant for wide gaps. In our tests, those that it put under 5 eV were 0.5 eV too wide on average, though ZnO's and AgCl's were a little too narrow."]}, "run_times": {"this_calculation": ["The learned potential PET-MAD, first guess at the structure, which DFT may not use (64 atoms): 12 s on 4 vCPUs (Intel Xeon).", "r²SCAN single point, 4 runs (64 atoms): from 66 s (48 k-points) to 3.0 min (30 k-points) on 16 vCPUs, summing to 7.0 min.", "r²SCAN single point, 2 runs (64 atoms, 3 k-points): 20 s each on 4 vCPUs (AMD EPYC).", "r²SCAN relaxation, 3 runs (64 atoms): from 27 s (3 k-points, 6 steps) to 3.7 min (48 k-points, 7 steps) on 16 vCPUs, summing to 7.5 min.", "PBE0 relaxation (64 atoms, 3 k-points, 7 steps): 2.9 min on 32 vCPUs (AMD EPYC).", "PBE0 single point (64 atoms, 3 k-points): 3.0 min on 32 vCPUs (AMD EPYC).", "r²SCAN single point with band energies, 2 runs (64 atoms, 8 k-points): 41 s (bands at 9 k-points) and 2.6 min (bands at 44 k-points) on 16 vCPUs.", "PBE0 single point with band energies (64 atoms, 4 k-points, bands at 2 k-points): 3.6 min on 32 vCPUs (AMD EPYC).", "Together these used 9.9 vCPU-hours."]}}